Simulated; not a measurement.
{"formula": "Cs2KSbBr6", "space_group": "P2_1/c", "property": "orbital make-up of the electronic states", "method": {"name": "r²SCAN+rVV10, with Löwdin's projections of the states", "program": "our DFT code", "known_error": "In our tests on 61 crystals, our DFT code and VASP agreed within 0.05 eV on a centre and 1 point on a share nine times in ten, but another choice of orbitals often changes a share by 10 to 60% of itself, and typically moves a centre by 0.1 eV, or by 0.3 for an early metal's d and 0.7 for a metal's p."}, "notes": ["Our DFT code projects the states on free atoms' orbitals, made orthogonal by Löwdin's method, and our own script averages over energy, so counts and shares are approximate.", "A shell's centre is the mean energy of the middle 80% of its filled states, over all its element's atoms, and its marks are the means around their 10% and 90% points. Its count includes its share of the bonds, so a formally empty shell has one too.", "Energies are from the valence-band top, and states are counted down to −17 eV. A shell may have gaps between its marks, so its centre is a mean and needn't be a level. Weight in a distant band can pull a mark far out, and the centre too.", "The shares of the highest filled and the lowest empty state are means over any states that are degenerate with them. Those within 0.3 eV can differ, since a flatter band nearby can outweigh that state.", "The rest of the states lies in shells that aren't named, such as most elements' outer s, or in no orbital, as between the atoms. Most metals' empty p shells aren't projected on, so their neighbours' counts and shares take in part of that weight.", "The empty d shell of Cs isn't projected on, so the other atoms' shares take in part of that weight.", "These states are calculated without spin–orbit coupling, which would split Br 4p, Cs 5p and Sb 5p.", "The remaining notes are on the crystal's structure and ground state.", "The gap of a halide in r²SCAN+rVV10 is typically 25 to 35% too narrow, by our tests.", "With spin–orbit coupling a gap in r²SCAN+rVV10 is usually too narrow, so it needn't be nearer the real one than the gap without."], "values": {"filled_shells": {"Cs 5p": {"electrons_per_atom": 6.0, "centre_eV": -7.11, "lower_mark_eV": -7.2, "upper_mark_eV": -7.1}, "K 3p": {"electrons_per_atom": 6.0, "centre_eV": -12.47, "lower_mark_eV": -12.7, "upper_mark_eV": -12.4}, "Sb 5s": {"electrons_per_atom": 2.0, "centre_eV": -7.28, "lower_mark_eV": -11.2, "upper_mark_eV": -0.1}, "Sb 5p": {"electrons_per_atom": 2.1, "centre_eV": null, "lower_mark_eV": null, "upper_mark_eV": -3.4}, "Br 4p": {"electrons_per_atom": 5.6, "centre_eV": -1.62, "lower_mark_eV": -3.2, "upper_mark_eV": -0.9}}, "shares_within_0.3_eV_of_the_valence_band_top_percent": {"Br 4p": 77, "Sb 5s": 20, "the rest": 3}, "shares_within_0.3_eV_of_the_conduction_band_bottom_percent": {"Sb 5p": 57, "Br 4p": 24, "the rest": 19}, "shares_of_the_highest_filled_state_percent": {"Br 4p": 78, "Sb 5s": 21, "the rest": 2}, "shares_of_the_lowest_empty_state_percent": {"Sb 5p": 56, "Br 4p": 20, "the rest": 24}}, "structure": {"cell": {"a": 7.868, "b": 8.434, "c": 14.125, "beta": 124.04}, "sites": [["Cs", "4e", 0.2781, 0.0713, 0.7521], ["K", "2a", 0, 0, 0], ["Sb", "2d", 0.5, 0, 0.5], ["Br", "4e", 0.1981, 0.0052, 0.2647], ["Br", "4e", 0.237, 0.6777, 0.0342], ["Br", "4e", 0.3569, 0.2144, 0.0332]], "relaxed_in": "r²SCAN+rVV10", "starting_structure": "a calculated one from the Alexandria database"}, "ground_state": {"method": "r²SCAN+rVV10", "program": "our DFT code", "energy_above_hull_meV_per_atom": 26, "magnetic_order": "none"}, "notes_on_the_results": {"notes": ["Part of Sb 5p lies far down, among the s bands, which pull its lower mark down to −12.8 eV, and can pull its centre too, which comes out at −4.26 eV, so neither is given as a value.", "The highest energy at which Cs 5p holds most of the states is −7.01 eV, and the next band begins 3.25 eV above that. The highest energy at which K 3p holds most of the states is −12.41 eV, and the next band begins 3.90 eV above that."]}, "run_times": {"this_property": ["Our DFT code, r²SCAN+rVV10 single point with density of states (20 atoms, 36 k-points, 245-point k-mesh for the density of states): 86 s on 16 vCPUs (Intel Xeon)."]}}